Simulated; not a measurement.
{"material": "amorphous Ta₀.₉Sr₀.₁O₂.₃₅ on GaAs", "family": "amorphous insulators on silicon, germanium and other cubic channels", "design": {"channel": "GaAs", "host": "Ta", "guest": "Sr", "share": 0.1, "nitrogen": 0}, "what": "one cell of amorphous Ta₀.₉Sr₀.₁O₂.₃₅", "formula": "Sr3Ta26O68", "method": "Quenched from the melt with the learned potential PET-MAD, which also gave the vibrations, and relaxed with its cell in r²SCAN (our DFT code). The gap with vibrations is from one snapshot, so its difference from the gap at rest is noisy. A gap is at Γ. It passes over one filled level for every 20 anions, and up to as many empty ones that are spread over fewer than ten atoms. The optical permittivity is from r²SCAN in VASP.", "check_against_measurements": {"summary": "This method failed its check, against internal photoemission from one group on 12 channels and photoemission from seven groups on silicon. Between channels, a change in the insulator's conduction edge over the channel's valence edge was 0.68 eV off (root mean square), where 0.5 was allowed and predicting no change gives 0.70. A change of insulator was 0.69 eV off for electrons, against 0.64, and 0.87 for holes, against 0.92. Without silica, both were about twice as far off as predicting no change. Against internal photoemission, the conduction edges of insulators other than silica lay 0.5 eV too low on silicon, on average, and 0.5 eV too high on germanium. Barriers for holes were 0.7 eV too high on average, and Al₂O₃'s and HfO₂'s on silicon 0.9 to 2.3 eV too high. Nine of the alloy channels weren't compared, SiGe among them. The channel's gap, which the barrier for electrons subtracts, is unchecked, as are the density, the permittivity and the bonds.", "properties": {}}, "caveats": ["By our own rule, a cell is partly crystallised if its cations' strongest Bragg peak is over half a perfect crystal's. Glassy ones have 0.15 to 0.4 of it, and some lie between.", "The hybrid's gaps of these glasses can miss those of real films by about 2 eV either way. Silica's is 9.9 eV against a measured 8.9 (Afanas'ev and Stesmans, 2000)."], "quench_ps": 13.8, "partly_crystallised": false, "density_g_cm3": 6.6, "optical_permittivity_zz": 3.587, "gap_ev": {"r2scan": 4.033, "hse06": 5.103, "dielectric_dependent_pbe0": 6.137, "dielectric_dependent_pbe0_with_vibrations": 5.928}, "cations": {"Sr": {"anions_around": 6.667, "median_bond_angstrom": 2.578}, "Ta": {"anions_around": 5.5, "median_bond_angstrom": 1.943}}, "largest_force_left_ev_angstrom": 0.034, "structure_from_learned_potential": {"lattice_angstrom": [[11.496, 0.0, 0.0], [0.0, 11.496, 0.0], [0.0, 0.0, 11.496]], "sites_fractional": [["O", 0.1291, 0.6793, 0.6858], ["Ta", 0.7101, 0.0018, 0.441], ["Sr", 0.8505, 0.4337, 0.7068], ["Sr", 0.4867, 0.1529, 0.5647], ["O", 0.3185, 0.75, 0.6104], ["O", 0.6952, 0.2887, 0.7335], ["O", 0.3318, 0.9953, 0.5522], ["Ta", 0.6232, 0.5681, 0.4555], ["O", 0.5092, 0.9058, 0.6511], ["Ta", 0.9501, 0.8627, 0.3989], ["O", 0.0263, 0.1136, 0.9219], ["O", 0.2115, 0.052, 0.3565], ["Ta", 0.5168, 0.9382, 0.825], ["O", 0.5697, 0.7807, 0.844], ["O", 0.0446, 0.6172, 0.2097], ["O", 0.7243, 0.5748, 0.8522], ["O", 0.5632, 0.3992, 0.2134], ["Ta", 0.6276, 0.0809, 0.0753], ["O", 0.1641, 0.2418, 0.0451], ["O", 0.8806, 0.7922, 0.2434], ["O", 0.3154, 0.6269, 0.8483], ["Ta", 0.569, 0.2616, 0.8194], ["O", 0.7243, 0.6345, 0.3481], ["Ta", 0.2562, 0.7586, 0.7856], ["O", 0.5662, 0.9343, 0.4249], ["Ta", 0.9461, 0.3058, 0.265], ["Ta", 0.4027, 0.4037, 0.3044], ["O", 0.7949, 0.0713, 0.0747], ["O", 0.8228, 0.8262, 0.0077], ["O", 0.1151, 0.3572, 0.284], ["O", 0.5346, 0.4155, 0.8892], ["O", 0.2989, 0.4996, 0.6506], ["O", 0.6685, 0.4074, 0.4304], ["O", 0.9802, 0.2687, 0.4316], ["Ta", 0.2385, 0.9189, 0.2636], ["Ta", 0.9808, 0.8318, 0.9367], ["O", 0.6764, 0.1583, 0.4182], ["O", 0.5349, 0.7111, 0.5026], ["O", 0.6914, 0.9724, 0.8194], ["Ta", 0.206, 0.5997, 0.5694], ["O", 0.0154, 0.2971, 0.7218], ["O", 0.7526, 0.7804, 0.6929], ["O", 0.2025, 0.2183, 0.5211], ["Ta", 0.0855, 0.097, 0.0773], ["Ta", 0.2446, 0.3812, 0.0642], ["Ta", 0.8808, 0.6169, 0.2869], ["Ta", 0.8163, 0.9169, 0.1417], ["O", 0.8887, 0.0852, 0.6892], ["O", 0.7821, 0.2837, 0.2368], ["Ta", 0.1271, 0.3462, 0.4484], ["O", 0.9515, 0.7027, 0.4269], ["O", 0.1427, 0.8227, 0.8861], ["O", 0.4727, 0.279, 0.3861], ["O", 0.6578, 0.9254, 0.1605], ["O", 0.1337, 0.499, 0.0293], ["Ta", 0.4404, 0.8413, 0.5182], ["Ta", 0.9683, 0.5215, 0.0271], ["O", 0.143, 0.0713, 0.689], ["O", 0.0878, 0.4848, 0.5336], ["O", 0.2809, 0.4133, 0.4151], ["O", 0.3526, 0.3134, 0.1705], ["O", 0.2204, 0.014, 0.1241], ["O", 0.2587, 0.7675, 0.1709], ["Ta", 0.6358, 0.289, 0.3136], ["O", 0.0017, 0.1527, 0.2021], ["Ta", 0.2007, 0.6381, 0.2442], ["O", 0.9814, 0.671, 0.9485], ["O", 0.0945, 0.8582, 0.3007], ["O", 0.9599, 0.3794, 0.1223], ["O", 0.6881, 0.0339, 0.5995], ["O", 0.5078, 0.1103, 0.7772], ["O", 0.8396, 0.9833, 0.3206], ["O", 0.0586, 0.9464, 0.4996], ["O", 0.517, 0.9975, 0.9829], ["O", 0.8369, 0.5752, 0.1288], ["O", 0.3573, 0.8834, 0.8187], ["Ta", 0.1861, 0.0522, 0.5244], ["Ta", 0.6481, 0.6641, 0.7517], ["Sr", 0.692, 0.4323, 0.0338], ["O", 0.5039, 0.5797, 0.7266], ["O", 0.3531, 0.8617, 0.3681], ["O", 0.9055, 0.4656, 0.3345], ["O", 0.478, 0.5345, 0.378], ["O", 0.6952, 0.5696, 0.6045], ["O", 0.3166, 0.3984, 0.9234], ["O", 0.6296, 0.2159, 0.9712], ["Ta", 0.4037, 0.4698, 0.7895], ["Ta", 0.0179, 0.1462, 0.76], ["O", 0.4422, 0.3255, 0.7127], ["Ta", 0.7927, 0.9402, 0.7008], ["O", 0.2196, 0.6503, 0.4051], ["O", 0.0006, 0.9408, 0.0694], ["O", 0.8329, 0.8986, 0.5184], ["O", 0.2959, 0.5166, 0.1909], ["O", 0.5778, 0.1567, 0.205], ["O", 0.8981, 0.4412, 0.9137], ["O", 0.9298, 0.8924, 0.7979]]}, "structure_after_r2scan": {"lattice_angstrom": [[11.95, 0.126, -0.056], [0.126, 11.419, -0.142], [-0.056, -0.142, 11.168]], "sites_fractional": [["O", 0.1383, 0.6906, 0.6739], ["Ta", 0.7001, 0.9994, 0.4473], ["Sr", 0.8336, 0.4362, 0.7068], ["Sr", 0.4508, 0.1599, 0.5614], ["O", 0.3246, 0.7489, 0.6034], ["O", 0.6851, 0.2997, 0.7424], ["O", 0.31, 0.9844, 0.5518], ["Ta", 0.6247, 0.5742, 0.4512], ["O", 0.4935, 0.9147, 0.6489], ["Ta", 0.9415, 0.8734, 0.4011], ["O", 0.0176, 0.1208, 0.9226], ["O", 0.2048, 0.0462, 0.3478], ["Ta", 0.5061, 0.947, 0.8274], ["O", 0.5605, 0.7899, 0.8495], ["O", 0.0336, 0.6146, 0.2196], ["O", 0.713, 0.5785, 0.8606], ["O", 0.5825, 0.3855, 0.2084], ["Ta", 0.6342, 0.0766, 0.0668], ["O", 0.1713, 0.2327, 0.0486], ["O", 0.8796, 0.7902, 0.245], ["O", 0.3121, 0.6359, 0.8521], ["Ta", 0.562, 0.2685, 0.823], ["O", 0.7292, 0.6368, 0.3505], ["Ta", 0.257, 0.7673, 0.7823], ["O", 0.5556, 0.9426, 0.4222], ["Ta", 0.9608, 0.309, 0.2742], ["Ta", 0.4278, 0.3953, 0.2885], ["O", 0.7956, 0.0638, 0.0664], ["O", 0.8331, 0.8118, 0.0001], ["O", 0.1279, 0.3729, 0.2768], ["O", 0.5206, 0.4202, 0.9014], ["O", 0.3072, 0.5055, 0.6443], ["O", 0.6774, 0.4118, 0.4342], ["O", 0.0252, 0.2561, 0.4287], ["Ta", 0.2236, 0.9034, 0.2565], ["Ta", 0.9857, 0.8264, 0.9322], ["O", 0.6871, 0.1606, 0.4379], ["O", 0.5335, 0.716, 0.4974], ["O", 0.6812, 0.9792, 0.8392], ["Ta", 0.2183, 0.6072, 0.5582], ["O", 0.9921, 0.302, 0.7232], ["O", 0.7378, 0.7841, 0.7011], ["O", 0.2337, 0.2167, 0.5227], ["Ta", 0.0857, 0.0937, 0.0745], ["Ta", 0.2521, 0.3711, 0.0668], ["Ta", 0.8868, 0.6189, 0.3019], ["Ta", 0.8165, 0.9101, 0.1339], ["O", 0.8685, 0.0882, 0.6999], ["O", 0.8042, 0.2761, 0.2594], ["Ta", 0.1609, 0.348, 0.4417], ["O", 0.9479, 0.711, 0.4383], ["O", 0.1401, 0.8327, 0.8766], ["O", 0.4943, 0.2745, 0.3815], ["O", 0.6635, 0.9139, 0.1412], ["O", 0.1422, 0.5032, 0.0661], ["Ta", 0.436, 0.8459, 0.5082], ["Ta", 0.9692, 0.5221, 0.0398], ["O", 0.1254, 0.0847, 0.6833], ["O", 0.1117, 0.4822, 0.5283], ["O", 0.3085, 0.3963, 0.404], ["O", 0.372, 0.2991, 0.1525], ["O", 0.211, 0.9954, 0.1136], ["O", 0.237, 0.7479, 0.1594], ["Ta", 0.6562, 0.2832, 0.3222], ["O", 0.0087, 0.1511, 0.2042], ["Ta", 0.1929, 0.6093, 0.2183], ["O", 0.0042, 0.6656, 0.9574], ["O", 0.0842, 0.8578, 0.302], ["O", 0.9676, 0.3723, 0.1222], ["O", 0.6727, 0.0227, 0.6103], ["O", 0.5005, 0.1176, 0.7769], ["O", 0.8274, 0.9824, 0.3212], ["O", 0.042, 0.9686, 0.4932], ["O", 0.5054, 0.0076, 0.989], ["O", 0.8402, 0.5717, 0.1338], ["O", 0.3536, 0.8917, 0.8228], ["Ta", 0.1778, 0.0595, 0.5179], ["Ta", 0.6379, 0.6684, 0.7584], ["Sr", 0.6954, 0.4438, 0.0309], ["O", 0.4999, 0.5843, 0.7348], ["O", 0.3457, 0.8546, 0.3574], ["O", 0.9134, 0.4641, 0.3497], ["O", 0.4906, 0.532, 0.3661], ["O", 0.686, 0.5749, 0.6087], ["O", 0.3029, 0.3999, 0.916], ["O", 0.6276, 0.2195, 0.9746], ["Ta", 0.3987, 0.4779, 0.7928], ["Ta", 0.9998, 0.1505, 0.7577], ["O", 0.441, 0.3329, 0.7113], ["Ta", 0.7798, 0.9427, 0.7161], ["O", 0.219, 0.6347, 0.385], ["O", 0.9967, 0.9388, 0.0653], ["O", 0.825, 0.9023, 0.5243], ["O", 0.3179, 0.5028, 0.1852], ["O", 0.6064, 0.1459, 0.2115], ["O", 0.8963, 0.4526, 0.9174], ["O", 0.9239, 0.8872, 0.7937]]}, "run_times": ["r²SCAN and HSE06 on the channel's crystal in our DFT code (8 atoms): 46 s on 16 vCPUs (Intel Xeon).", "melt, quench and vibrations of the glass with PET-MAD, 6 runs (97 atoms): 2,061 to 2,220 s each on 4 vCPUs (AMD EPYC).", "r²SCAN relaxation of the glass in our DFT code, 6 runs (97 atoms): 237 to 556 s each on 16 vCPUs (AMD EPYC, Intel Xeon).", "levels of the glass in our DFT code, once with HSE06 and twice with dielectric-dependent PBE0, 6 runs (97 atoms): 220 to 418 s each on 16 vCPUs (AMD EPYC, Intel Xeon).", "melt and quench of the insulator on the channel with PET-MAD, 10 runs (227 atoms): 499 to 1,467 s each on 16 vCPUs (AMD EPYC, Intel Xeon).", "r²SCAN relaxation of the stack in our DFT code, 10 runs (227 atoms): 198 to 867 s each on 16 vCPUs (Intel Xeon)."]}